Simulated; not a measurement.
{"layers_of": "SiCl", "formula": "SiCl", "series": "Only the coverage changes.", "face": "NiSi₂(111)", "about": "Part of a network of reactions for the thermal atomic layer deposition of NiSi2 on itself. The slab was cut from the crystal at rev-vdW-DF2's lattice (a = 5.437 Å), and is 10.9 Å thick, with its lowest 50% of atoms held and Si outermost. In rev-vdW-DF2 it had the lowest surface energy of 18 endings of 9 low-index faces that aren't polar, each in its smallest cell, at chemical potentials midway between those of the film's equilibria with its two neighbouring solids. In rev-vdW-DF2's tests of this slab with Cl, CO and an adatom, a finer k-mesh than the energies' moved an energy of adsorption by up to 0.02 eV (2.5%), a wider cell (where the site was the same) by 0.009 eV (1.1%), and more held layers by 0.01 eV (1.2%), where the percentages are of those energies' mean size.", "method": "Plane-wave PAW DFT in our DFT code. rev-vdW-DF2 made the structures and vibrations, from starts that learned potentials proposed, and r²SCAN+rVV10, optB88-vdW and RPBE are single points on those structures. optB88-vdW is close kin to rev-vdW-DF2, so their agreement shows little. RPBE has no dispersion, so it binds large fragments too weakly, to the slab and to each other. A star marks what is adsorbed. Energies are electronic, with no zero-point energy unless they say so. PET-MAD ran with D3 dispersion. The slab is Ni36Si72, with its lowest 54 atoms held, in a cell of 1.15 nm² by 30 Å, with a dipole correction. Its k-mesh is 2×2 shifted for structures and 3×3 shifted for energies, which are extrapolated from a Gaussian smearing of 0.2 eV. Each energy had a search for lower electronic states. rev-vdW-DF2's also tested for a magnet, and the other methods have spin only where it found one. Each layer is the lowest that was found with every copy whole and touching the slab, and with no atom of the slab over about 1.8 Å from its site. It has to repeat with the cell, so an order that doesn't fit is missed. Copies may not come within bonding distance, of about 1.25 single bonds, except by metal, Si or B atoms, or as bare P. Nothing here tests a layer against breaking up, or against a compound of the film.", "known_errors": ["Against 9 binding energies of H, O and small molecules on Ru, Rh and Ir, derived from measurements, the mean absolute error was 0.33 eV (29% of the mean size) in rev-vdW-DF2, 0.49 (43%) in r²SCAN+rVV10, 0.33 (29%) in optB88-vdW and 0.29 (25%) in RPBE. In rev-vdW-DF2, all of them were too strong. RPBE's error is mostly that of NH₃ and two alkanes, which it binds too weakly or not at all. In rev-vdW-DF2, 7 differences between them of over 0.2 eV (0.61 on average) were 25% off, and 100% had the right sign. So rev-vdW-DF2 missed our pass mark (0.2 eV and 25%, with differences under 50% off and 85% right in sign). Trends between faces are barely tested. No measured case had a halogen, a precursor or a large ligand, or was on Mo or a compound.", "Against the 7 densest layers seen in vacuum on Ru and Rh, the mean absolute error was 0.10 of a layer (17% of the mean size) in rev-vdW-DF2, 0.14 (23%) in r²SCAN+rVV10, 0.10 (17%) in optB88-vdW and 0.08 (14%) in RPBE. Ours end where one more molecule binds by under 30 kT, partly at assumed temperatures, and Cl's and Br's were 56% and 31% too dense in rev-vdW-DF2, though slow sticking may limit the measured ones. Against 2 measured falls of binding with coverage on Ru, the mean absolute error was 0.18 eV (41% of the mean size) in rev-vdW-DF2, 0.15 (34%) in r²SCAN+rVV10, 0.18 (40%) in optB88-vdW and 0.07 (16%) in RPBE. So rev-vdW-DF2 met our pass mark (20% in the layers, and 0.2 eV and 50% in the falls). No measured case was of a large ligand, or on Mo or a compound.", "For 42 random fragments and faces, a search twice as long from another seed differed by 0.010 eV a copy on average over 216 counts (4% of their mean change with coverage), and 0.24 at worst, where no atom of the slab had moved by over 0.8 Å. Where one had, it was 0.037 eV a copy on average over 69 counts (11% of their mean change with coverage), and 0.23 at worst.", "In 54 random cases with no spin in the narrower cells, VASP's r²SCAN+rVV10 gave the changes in a copy's mean energy with coverage within 0.011 eV of this program's on average (2.4% of their mean size), and 0.05 eV at worst."], "search": "At each count the learned potential PET-MAD began 80 to 96 relaxations, of ordered and random arrangements and of changes to the lowest. Another learned potential also ranked the lowest, with short anneals. DFT relaxed up to 4 of each count, and a lower one may exist.", "reaction": "SiH4(g) + HCl(g) → SiCl* + 2.5 H2(g)", "how_to_read": "A further copy's energy is the mean for those added since the row before. Structures have z from the clean slab's highest atom. Only the last listed copy vibrates, with everything else still, and it needn't be a typical one.", "clean_face_in_rev-vdW-DF2": {"sides_Å": [[11.53, 0.0], [-5.77, 9.99]], "repeats_of_its_smallest_cell": 9, "work_function_eV": 4.74, "highest_atoms_Å": "Si 0.06 2.19 -1.44; Si -1.87 5.52 -1.44; Si -3.79 8.85 -1.44; Si 3.90 2.19 -1.44; Si 1.98 5.52 -1.44; Si 0.06 8.85 -1.44; Si 7.75 2.19 -1.44; Si 5.82 5.52 -1.44; Si 3.90 8.85 -1.44; Ni 1.98 1.08 -0.72; Ni 0.06 4.41 -0.73; Ni -1.87 7.74 -0.72; Ni 5.82 1.08 -0.72; Ni 3.90 4.41 -0.72; Ni 1.98 7.74 -0.72; Ni 9.67 1.08 -0.72; Ni 7.75 4.41 -0.72; Ni 5.82 7.74 -0.72; Si 5.82 9.96 0.00; Si 9.67 3.30 0.00; Si 7.75 6.63 0.00; Si -1.87 9.96 0.00; Si 1.98 3.30 0.00; Si 0.06 6.63 0.00; Si 1.98 9.96 0.00; Si 5.82 3.30 0.00; Si 3.90 6.63 0.00"}, "layers": [{"copies": 1, "per_nm²": 0.9, "each_further_copy_eV": {"rev-vdW-DF2": -0.87, "r²SCAN+rVV10": -0.8, "optB88-vdW": -0.86, "RPBE": -0.44, "range": "0.43 eV, 58% of their mean size (0.07 eV without RPBE)", "signs": "agree"}, "in_rev-vdW-DF2": {"copies_by_their_bonds": {"Si to 1 Ni and 2 Si": 1}, "bonds_to_the_slab_Å": {"Si–Ni": "2.50", "Si–Si": "2.38 to 2.39"}, "mean_bader_charge_e": -0.06, "work_function_eV": 4.97, "largest_move_of_a_slab_atom_Å": 0.11, "the_last_copy's_wavenumbers_cm-1": "51 57 106 174 292 491", "structure_Å": "Si 0.78 4.83 1.54; Cl -0.48 4.10 3.05"}}, {"copies": 2, "per_nm²": 1.7, "each_further_copy_eV": {"rev-vdW-DF2": -1.45, "r²SCAN+rVV10": -1.61, "optB88-vdW": -1.35, "RPBE": -1.0, "range": "0.61 eV, 45% of their mean size (0.26 eV without RPBE)", "signs": "agree"}, "mean_of_all_copies_eV": {"rev-vdW-DF2": -1.16, "r²SCAN+rVV10": -1.21, "optB88-vdW": -1.1, "RPBE": -0.72}, "in_rev-vdW-DF2": {"copies_by_their_bonds": {"Si to 1 Ni and 2 Si": 2}, "bonds_to_the_slab_Å": {"Si–Ni": "2.34", "Si–Si": "2.36 to 2.54"}, "to_the_nearest_other_copy_Å": "2.38", "contacts_of_bonding_length_between_copies": {"Si–Si": 1}, "mean_bader_charge_e": 0.04, "work_function_eV": 4.92, "largest_move_of_a_slab_atom_Å": 0.13, "the_last_copy's_wavenumbers_cm-1": "62 76 182 223 324 545", "structure_Å": "Si 3.07 4.77 1.46; Cl 4.04 4.31 3.23; Si 1.88 6.84 1.46; Cl 1.96 7.90 3.24"}}, {"copies": 4, "per_nm²": 3.5, "each_further_copy_eV": {"rev-vdW-DF2": -1.29, "r²SCAN+rVV10": -1.38, "optB88-vdW": -1.23, "RPBE": -0.78, "range": "0.60 eV, 51% of their mean size (0.15 eV without RPBE)", "signs": "agree"}, "mean_of_all_copies_eV": {"rev-vdW-DF2": -1.22, "r²SCAN+rVV10": -1.29, "optB88-vdW": -1.16, "RPBE": -0.75}, "in_rev-vdW-DF2": {"copies_by_their_bonds": {"Si to 1 Ni and 2 Si": 4}, "bonds_to_the_slab_Å": {"Si–Ni": "2.34", "Si–Si": "2.34 to 2.56"}, "to_the_nearest_other_copy_Å": "2.38", "contacts_of_bonding_length_between_copies": {"Si–Si": 2}, "mean_bader_charge_e": 0.06, "work_function_eV": 4.96, "largest_move_of_a_slab_atom_Å": 0.15, "the_last_copy's_wavenumbers_cm-1": "67 80 185 221 329 546", "structure_Å": "Si 3.06 4.77 1.46; Cl 4.05 4.34 3.22; Si -2.74 8.09 1.48; Cl -1.81 7.61 3.26; Si 1.88 6.84 1.46; Cl 1.98 7.91 3.23; Si 1.84 0.16 1.48; Cl 1.88 1.21 3.26"}}, {"copies": 6, "per_nm²": 5.2, "each_further_copy_eV": {"rev-vdW-DF2": -1.29, "r²SCAN+rVV10": -1.39, "optB88-vdW": -1.23, "RPBE": -0.67, "range": "0.72 eV, 63% of their mean size (0.16 eV without RPBE)", "signs": "agree"}, "mean_of_all_copies_eV": {"rev-vdW-DF2": -1.25, "r²SCAN+rVV10": -1.33, "optB88-vdW": -1.19, "RPBE": -0.72}, "in_rev-vdW-DF2": {"copies_by_their_bonds": {"Si to 1 Ni and 2 Si": 6}, "bonds_to_the_slab_Å": {"Si–Ni": "2.34 to 2.36", "Si–Si": "2.34 to 2.57"}, "to_the_nearest_other_copy_Å": "2.36 to 2.38", "contacts_of_bonding_length_between_copies": {"Si–Si": 3}, "mean_bader_charge_e": 0.07, "work_function_eV": 4.97, "largest_move_of_a_slab_atom_Å": 0.18, "the_last_copy's_wavenumbers_cm-1": "79 91 187 220 330 547", "structure_Å": "Si 8.90 1.63 1.49; Cl 9.78 1.06 3.27; Si 3.06 4.78 1.49; Cl 4.03 4.35 3.26; Si -2.76 8.09 1.49; Cl -1.82 7.59 3.26; Si 1.86 6.82 1.49; Cl 1.97 7.89 3.25; Si 1.85 0.18 1.49; Cl 1.92 1.22 3.27; Si 6.53 1.62 1.49; Cl 5.65 1.01 3.25"}}, {"copies": 7, "per_nm²": 6.1, "each_further_copy_eV": {"rev-vdW-DF2": -0.56, "r²SCAN+rVV10": -0.38, "optB88-vdW": -0.54, "RPBE": 0.27, "range": "0.83 eV, 190% of their mean size (0.18 eV without RPBE)", "signs": "differ, but only by RPBE's"}, "mean_of_all_copies_eV": {"rev-vdW-DF2": -1.15, "r²SCAN+rVV10": -1.19, "optB88-vdW": -1.09, "RPBE": -0.58}, "in_rev-vdW-DF2": {"copies_by_their_bonds": {"Si to 1 Ni and 2 Si": 7}, "bonds_to_the_slab_Å": {"Si–Ni": "2.33 to 2.67", "Si–Si": "2.33 to 2.60"}, "to_the_nearest_other_copy_Å": "2.36 to 3.44", "contacts_of_bonding_length_between_copies": {"Si–Si": 3}, "mean_bader_charge_e": 0.07, "work_function_eV": 5.02, "largest_move_of_a_slab_atom_Å": 0.27, "the_last_copy's_wavenumbers_cm-1": "82 92 188 223 325 552", "structure_Å": "Si 2.15 6.82 1.47; Cl 2.08 7.88 3.24; Si 1.84 0.24 1.50; Cl 1.97 1.31 3.26; Si 6.63 5.08 1.68; Cl 7.89 4.41 3.24; Si 6.60 1.54 1.49; Cl 5.70 1.00 3.27; Si -2.68 8.22 1.51; Cl -1.74 7.72 3.27; Si 8.96 1.64 1.50; Cl 9.83 1.01 3.26; Si 0.87 4.82 1.49; Cl -0.02 4.37 3.29"}}, {"copies": 8, "per_nm²": 6.9, "mean_of_all_copies_eV": {"rev-vdW-DF2": -1.18, "r²SCAN+rVV10": -1.21, "optB88-vdW": -1.14, "RPBE": -0.59}, "in_rev-vdW-DF2": {"copies_by_their_bonds": {"Si to 1 Ni and 2 Si": 5, "Si to 2 Si": 1, "Si to 1 Ni and 3 Si": 1, "Si to 1 Si": 1}, "bonds_to_the_slab_Å": {"Si–Ni": "2.28 to 2.40", "Si–Si": "2.33 to 2.92"}, "to_the_nearest_other_copy_Å": "2.34 to 3.30", "contacts_of_bonding_length_between_copies": {"Si–Si": 4}, "mean_bader_charge_e": 0.08, "work_function_eV": 5.29, "largest_move_of_a_slab_atom_Å": 1.11, "the_last_copy_is_bonded": "Si to 1 Ni and 2 Si", "the_last_copy's_wavenumbers_cm-1": "90 104 188 221 333 545", "structure_Å": "Si 2.12 0.27 1.48; Cl 2.17 1.18 3.32; Si -0.65 5.56 2.01; Cl -1.32 6.71 3.61; Si 6.65 4.96 1.43; Cl 7.33 4.48 3.32; Si 6.80 1.37 1.47; Cl 5.87 0.93 3.26; Si 2.56 6.80 1.30; Cl 2.41 8.06 2.98; Si 1.57 4.77 2.05; Cl 2.53 4.44 3.87; Si 9.13 1.89 1.30; Cl 10.00 1.34 3.12; Si 6.67 8.26 1.50; Cl 5.88 7.85 3.36"}}, {"copies": 9, "per_nm²": 7.8, "mean_of_all_copies_eV": {"rev-vdW-DF2": -1.14, "r²SCAN+rVV10": -1.16, "optB88-vdW": -1.11, "RPBE": -0.53}, "in_rev-vdW-DF2": {"copies_by_their_bonds": {"Si to 1 Ni and 2 Si": 6, "Si to 1 Si": 3}, "bonds_to_the_slab_Å": {"Si–Ni": "2.30 to 2.41", "Si–Si": "2.32 to 2.69"}, "to_the_nearest_other_copy_Å": "2.33 to 2.41", "contacts_of_bonding_length_between_copies": {"Si–Si": 6}, "mean_bader_charge_e": 0.05, "work_function_eV": 5.26, "largest_move_of_a_slab_atom_Å": 1.43, "the_last_copy_is_bonded": "Si to 1 Si", "the_last_copy's_wavenumbers_cm-1": "68 74 192 264 362 559", "structure_Å": "Si 2.20 6.99 1.37; Cl 1.73 7.95 3.17; Si 6.65 1.53 1.48; Cl 5.72 1.06 3.25; Si 6.88 5.75 2.28; Cl 8.06 4.47 3.42; Si -4.60 9.51 2.17; Cl -3.97 11.08 3.39; Si 9.01 1.59 1.48; Cl 9.79 1.02 3.31; Si -2.58 8.45 1.51; Cl -1.68 7.74 3.23; Si 0.97 4.92 1.48; Cl 0.07 4.42 3.26; Si 4.78 4.84 1.52; Cl 3.85 4.16 3.26; Si 5.81 7.69 3.09; Cl 5.07 7.74 5.01"}}, {"copies": 11, "per_nm²": 9.5, "mean_of_all_copies_eV": {"rev-vdW-DF2": -0.94, "r²SCAN+rVV10": -0.94, "optB88-vdW": -0.9, "RPBE": -0.25}, "in_rev-vdW-DF2": {"copies_by_their_bonds": {"Si to 1 Si": 6, "Si to 1 Ni and 2 Si": 4, "Si to 1 Ni and 1 Si": 1}, "bonds_to_the_slab_Å": {"Si–Ni": "2.33 to 2.50", "Si–Si": "2.30 to 2.93"}, "to_the_nearest_other_copy_Å": "2.30 to 2.40", "contacts_of_bonding_length_between_copies": {"Si–Si": 10}, "mean_bader_charge_e": 0.05, "work_function_eV": 5.55, "largest_move_of_a_slab_atom_Å": 0.3, "the_last_copy_is_bonded": "Si to 1 Ni and 2 Si", "the_last_copy's_wavenumbers_cm-1": "88 166 176 205 417 484", "structure_Å": "Si 5.49 1.25 1.60; Cl 7.11 2.02 2.75; Si 2.88 9.22 2.08; Cl 1.54 8.85 3.62; Si 6.74 7.92 2.06; Cl 7.36 7.54 4.04; Si 4.17 3.21 1.51; Cl 4.49 4.06 3.35; Si 10.42 0.67 2.43; Cl 10.88 0.16 4.41; Si 0.52 4.15 1.61; Cl 1.49 5.46 2.89; Si 4.41 7.40 2.25; Cl 4.08 6.91 4.26; Si -1.33 2.98 2.40; Cl -1.94 3.43 4.34; Si 4.31 -0.42 2.75; Cl 4.37 -0.48 4.83; Si 2.19 0.07 1.75; Cl 1.87 1.63 3.18; Si -1.26 7.58 1.52; Cl -1.85 5.96 2.70"}}, {"copies": 12, "per_nm²": 10.4, "each_further_copy_eV": {"rev-vdW-DF2": -0.42, "r²SCAN+rVV10": -0.16, "optB88-vdW": -0.34, "RPBE": 0.62, "range": "1.04 eV, 270% of their mean size (0.26 eV without RPBE)", "signs": "differ, but only by RPBE's"}, "mean_of_all_copies_eV": {"rev-vdW-DF2": -0.89, "r²SCAN+rVV10": -0.87, "optB88-vdW": -0.85, "RPBE": -0.18}, "in_rev-vdW-DF2": {"copies_by_their_bonds": {"Si to 1 Si": 6, "Si to 1 Ni and 2 Si": 5, "Si to 2 Si": 1}, "bonds_to_the_slab_Å": {"Si–Ni": "2.31 to 2.52", "Si–Si": "2.34 to 2.88"}, "to_the_nearest_other_copy_Å": "2.32 to 2.44", "contacts_of_bonding_length_between_copies": {"Si–Si": 12}, "mean_bader_charge_e": 0.05, "work_function_eV": 5.71, "largest_move_of_a_slab_atom_Å": 0.35, "the_last_copy_is_bonded": "Si to 2 Si", "the_last_copy's_wavenumbers_cm-1": "127 135 163 273 376 439", "structure_Å": "Si 4.17 3.12 1.61; Cl 4.25 3.67 3.59; Si 4.48 7.53 2.20; Cl 4.26 6.80 4.13; Si 5.52 1.16 1.58; Cl 7.11 1.85 2.83; Si -1.38 7.04 2.09; Cl -0.85 6.52 4.07; Si -1.37 3.33 2.66; Cl -1.51 3.42 4.75; Si 0.52 4.19 1.57; Cl 1.79 5.47 2.61; Si 10.32 0.92 2.42; Cl 10.70 0.20 4.38; Si 2.90 9.32 2.09; Cl 1.60 8.74 3.59; Si 2.17 0.16 1.64; Cl 1.73 1.58 3.14; Si -1.50 9.43 2.61; Cl -1.38 9.89 4.64; Si 8.67 5.04 1.77; Cl 7.10 5.02 3.12; Si -4.77 8.08 2.05; Cl -4.04 7.99 4.04"}}, {"copies": 13, "per_nm²": 11.3, "mean_of_all_copies_eV": {"rev-vdW-DF2": -0.66, "r²SCAN+rVV10": -0.62, "optB88-vdW": -0.62, "RPBE": 0.09}, "in_rev-vdW-DF2": {"copies_by_their_bonds": {"Si to 1 Ni and 2 Si": 5, "Si to 1 Si": 4, "Si to 2 Si": 2, "no bond to the slab": 1, "Si to 1 Ni and 1 Si": 1}, "bonds_to_the_slab_Å": {"Si–Ni": "2.28 to 2.83", "Si–Si": "2.31 to 2.86"}, "to_the_nearest_other_copy_Å": "2.31 to 2.42", "contacts_of_bonding_length_between_copies": {"Si–Si": 13, "Cl–Si": 1}, "mean_bader_charge_e": 0.03, "work_function_eV": 5.6, "largest_move_of_a_slab_atom_Å": 0.84, "the_last_copy_is_bonded": "Si to 1 Ni and 2 Si", "the_last_copy's_wavenumbers_cm-1": "99 150 176 236 400 409", "structure_Å": "Si 5.55 9.08 2.42; Cl 5.56 9.36 4.49; Si 5.04 4.65 1.62; Cl 3.74 3.89 3.22; Si -2.92 4.77 2.02; Cl -2.37 5.19 4.04; Si 6.87 3.28 2.61; Cl 6.79 3.11 4.68; Si 2.29 7.37 2.25; Cl 3.00 6.75 4.13; Si -1.81 8.42 1.41; Cl -3.18 8.35 3.02; Si 2.08 9.64 2.82; Cl 2.22 9.92 4.87; Si 9.64 0.63 1.73; Cl 10.02 2.16 3.11; Si -0.56 5.09 1.54; Cl 0.68 4.40 3.06; Si -0.07 7.28 2.49; Cl -0.24 7.53 4.55; Si 6.23 1.07 1.94; Cl 4.82 0.77 3.55; Si 2.80 2.27 1.86; Cl 1.67 1.48 3.38; Si 5.92 6.81 2.04; Cl 6.19 6.22 4.08"}}], "denser_layers": "With 14 copies PET-MAD's relaxations left no such layer: a copy broke up (31 starts); a copy rose out of contact with the slab (1 start). DFT didn't try that count. So the last row is where the search ended, and a real layer may saturate before or after it.", "unevenness": "In rev-vdW-DF2 these counts lie above patches of a thinner and a denser layer: 2 (0.17 eV a cell), 7 (0.43 eV a cell), 11 (0.25 eV a cell). Either the copies gather into islands, or the denser layer rebuilds the face, or the cell or the search missed a lower arrangement.", "lower_structures": ["In rev-vdW-DF2, with 13 in the cell, a start in which a copy broke up ended 1.73 eV a cell lower, so that layer is at best metastable."], "whether_the_methods_agree_on_further_copies": {"margin_eV": 0.05, "on_each_member's_sign": {"agree": 4, "disagree": 2}, "on_each_pair's_order": {"agree": 14, "disagree": 0, "too_close_to_tell": 1}}, "doubts": ["Some of these results are doubtful; see the notes after them."], "notes_on_the_results": {"doubts": ["With 8, 9, 13 in the cell, atoms of the slab move by up to 1.4 Å, which the listed structures don't show. So those energies include a lifting of atoms or a rebuilding of the face, which wasn't searched for itself. They can lie several eV a cell above the lowest, so no further copy's energy is listed between such a row and the next."]}, "run_times": ["a search for a fragment's layers with the learned potential PET-MAD (144 atoms): 6,071 s on 16 vCPUs (AMD EPYC).", "anneals by molecular dynamics, and relaxations with a learned potential, and not DFT, 10 runs (110 to 134 atoms): 100 to 131 s each on one shared H100.", "relaxations with a learned potential, and not DFT, 10 runs (110 to 134 atoms): 1 to 4 s each on one shared H100.", "rev-vdW-DF2 relaxation of a slab in our DFT code, 36 runs (108 to 134 atoms): 33 to 251 s each on 16 vCPUs (AMD EPYC, Intel Xeon).", "rev-vdW-DF2 single point on a slab in our DFT code, with a search for lower electronic states, 12 runs (108 to 134 atoms): 26 to 591 s each on 16 vCPUs (AMD EPYC).", "r²SCAN+rVV10 single point on a slab in our DFT code, with a search for lower electronic states, 11 runs (108 to 134 atoms): 154 to 322 s each on 16 vCPUs (AMD EPYC).", "optB88-vdW single point on a slab in our DFT code, with a search for lower electronic states, 11 runs (108 to 134 atoms): 47 to 116 s each on 16 vCPUs (AMD EPYC).", "RPBE single point on a slab in our DFT code, with a search for lower electronic states, 11 runs (108 to 134 atoms): 34 to 86 s each on 16 vCPUs (AMD EPYC, Intel Xeon).", "rev-vdW-DF2 force constants of an adsorbate by finite differences in our DFT code, 10 runs (110 to 134 atoms): 243 to 343 s each on 16 vCPUs (AMD EPYC)."]}